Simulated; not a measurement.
{"series": "Al(N(CH3)2)2* + CuCl* → Al(N(CH3)2)2Cl* + Cu*, on the clean faces of conductors", "what_changes": "the face", "about": "These values are gathered from the members' own records, and the series may have further members that aren't given here. A pair of members is compared in the methods that have both. The methods disagree on it if two put it in opposite orders, each by more than any stated margin, and it's otherwise too close to tell if one is within that margin. Signs are counted likewise. A percentage is null where the mean size is within the margin. Agreement between methods doesn't show that they're right.", "quantities": [{"quantity": "the reaction's energy, in eV", "methods_and_checks": ["Plane-wave PAW DFT. rev-vdW-DF2 made the structures and vibrations, from starts that learned potentials proposed, and r²SCAN+rVV10, optB88-vdW and RPBE are single points on those structures. optB88-vdW is close kin to rev-vdW-DF2, so their agreement shows little, and RPBE has no dispersion, so it binds large fragments too weakly. A star marks what is adsorbed. Each fragment is alone in its cell on a clean face, where a film that grows is crowded and rough. Energies are electronic, with no zero-point energy unless they say so. Against 9 binding energies of H, O and small molecules on Ru, Rh and Ir, derived from measurements, the mean absolute error was 0.33 eV (29% of the mean size) in rev-vdW-DF2, 0.49 (43%) in r²SCAN+rVV10, 0.33 (29%) in optB88-vdW and 0.29 (25%) in RPBE. In rev-vdW-DF2, all of them were too strong. RPBE's error is mostly that of NH₃ and two alkanes, which it binds too weakly or not at all. In rev-vdW-DF2, 7 differences between them of over 0.2 eV (0.61 on average) were 25% off, and 100% had the right sign. So rev-vdW-DF2 missed our pass mark (0.2 eV and 25%, with differences under 50% off and 85% right in sign). Trends between faces are barely tested. No measured case had a halogen, a precursor or a large ligand, or was on Mo or a compound. In all 26 whole reactions that were checked against tabulated enthalpies (of metal halides, carbonyls and RuO₄), all four methods put the way from the gaseous precursor to the film too far uphill, by a mean 1.6 to 1.9 eV a molecule (47% to 57% of the mean size). Their spread doesn't show this error, and how it's shared among the steps is unknown."], "members": [{"member": "η₂-CuAl(001)", "rev-vdW-DF2": 0.05, "r²SCAN+rVV10": 0.28, "optB88-vdW": -0.08, "RPBE": 0.07}, {"member": "θ-CuAl₂(001)", "note": "Cu* moves distant atoms of the slab by up to 0.63 Å, so its energy may include a change of the face itself.", "rev-vdW-DF2": -0.47, "r²SCAN+rVV10": -0.81, "optB88-vdW": -0.48, "RPBE": -0.25}, {"member": "θ-CuAl₂(101)", "rev-vdW-DF2": -0.63, "r²SCAN+rVV10": -0.64, "optB88-vdW": -0.77, "RPBE": -0.6}], "agreement": {"margin": 0.05, "all methods but RPBE": {"on_each_member's_sign": {"agree": 2, "disagree": 1}, "on_each_pair's_order": {"agree": 2, "disagree": 1}}, "all methods": {"on_each_member's_sign": {"agree": 2, "disagree": 1}, "on_each_pair's_order": {"agree": 2, "disagree": 1}}, "r²SCAN+rVV10 against rev-vdW-DF2": {"on_each_member's_sign": {"agree": 2, "disagree": 0, "too_close_to_tell": 1}, "on_each_pair's_order": {"agree": 2, "disagree": 1}, "mean_difference": -0.04, "mean_absolute_difference_as_percent_of_the_mean_size": 50.4, "mean_absolute_difference_in_changes_between_members_as_percent_of_their_mean_size": 83.8}, "optB88-vdW against rev-vdW-DF2": {"on_each_member's_sign": {"agree": 2, "disagree": 0, "too_close_to_tell": 1}, "on_each_pair's_order": {"agree": 3, "disagree": 0}, "mean_difference": -0.0933, "mean_absolute_difference_as_percent_of_the_mean_size": 24.3, "mean_absolute_difference_in_changes_between_members_as_percent_of_their_mean_size": 19.1}, "RPBE against rev-vdW-DF2": {"on_each_member's_sign": {"agree": 2, "disagree": 0, "too_close_to_tell": 1}, "on_each_pair's_order": {"agree": 3, "disagree": 0}, "mean_difference": 0.09, "mean_absolute_difference_as_percent_of_the_mean_size": 23.5, "mean_absolute_difference_in_changes_between_members_as_percent_of_their_mean_size": 29.4}}}, {"quantity": "the barrier, as the rise from the reactants to the highest of them, the top and the products, in eV", "methods_and_checks": ["Plane-wave PAW DFT. rev-vdW-DF2 made the structures and vibrations, from starts that learned potentials proposed, and r²SCAN+rVV10, optB88-vdW and RPBE are single points on those structures. optB88-vdW is close kin to rev-vdW-DF2, so their agreement shows little, and RPBE has no dispersion, so it binds large fragments too weakly. A star marks what is adsorbed. Each fragment is alone in its cell on a clean face, where a film that grows is crowded and rough. Energies are electronic, with no zero-point energy unless they say so. Against 15 barriers of small molecules on Ru, Rh, Ir and NiAl, derived from measurements (three are those of functionals that match molecular beams, one of them RPBE), the mean absolute error was 0.41 eV (46% of the mean size) in rev-vdW-DF2, 0.50 (55%) in r²SCAN+rVV10, 0.35 (39%) in optB88-vdW and 0.16 (18%) in RPBE. On average rev-vdW-DF2 put the 7 from the gas 0.56 eV (77%) too low, the 5 splittings on the surface 0.29 eV (31%) too low and the 3 recombinations 0.28 eV (22%) too high. In rev-vdW-DF2, 29 differences between them of over 0.2 eV (0.87 on average) were 58% off, and 86% had the right sign. So rev-vdW-DF2 missed our pass mark (0.2 eV and 25%, with differences under 50% off and 85% right in sign). RPBE met it. Trends between faces are barely tested. No measured case had a halogen, a precursor or a large ligand, or was on Mo or a silicide. In all 26 whole reactions that were checked against tabulated enthalpies (of metal halides, carbonyls and RuO₄), all four methods put the way from the gaseous precursor to the film too far uphill, by a mean 1.6 to 1.9 eV a molecule (47% to 57% of the mean size). Their spread doesn't show this error, and how it's shared among the steps is unknown."], "members": [{"member": "η₂-CuAl(001)", "rev-vdW-DF2": 1.06, "r²SCAN+rVV10": 1.18, "optB88-vdW": 1.06, "RPBE": 1.13}, {"member": "θ-CuAl₂(001)", "note": "Cu* moves distant atoms of the slab by up to 0.63 Å, so its energy may include a change of the face itself. ", "r²SCAN+rVV10": 0.63, "optB88-vdW": 0.62, "RPBE": 0.45}, {"member": "θ-CuAl₂(101)", "rev-vdW-DF2": 0.16, "r²SCAN+rVV10": 0.23, "optB88-vdW": 0.07, "RPBE": 0.01}]}]}